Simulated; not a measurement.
{"formula": "MgMoPd6", "space_group": "P4/mmm", "property": "magnetic ground state among collinear orders", "method": {"name": "r²SCAN", "program": "dft", "known_error": "On metals with no moment on V to Ni or in an f shell in our tests, it told rightly whether a magnet has a net moment or is an antiferromagnet in 4 of 7, gave moments to 7 of 18 that have no magnetic order, and made weak magnets' moments several times too large. Its competing phases and elements may have used one too. Put on one zero, their energies agreed within 0.13 meV per atom in nine of ten, but about one magnetic run in fifty ended in another state."}, "notes": ["The moments are spins alone, and a site's is that within a sphere whose radius is about 0.4 of its atom's shortest bond."], "caution": "Some of these results are doubtful; see the notes after them.", "values": {"magnetic_order": "antiferromagnetic", "kind_of_order_is_decided_in_this_method": false, "net_moment_μB_per_formula_unit": 0.0, "site_moments_μB": {"Mo": [0.47, -0.47]}, "list_of_orders": [{"order": "the ground state's order (spins opposed in none of the Mo–Mo pairs at 3.91 Å and all at 7.85 Å)", "energy_meV_per_magnetic_atom": -0.5}, {"order": "parallel spins", "energy_meV_per_magnetic_atom": 0}, {"order": "spins opposed in all of the Mo–Mo pairs at 3.91 Å and all at 7.85 Å", "energy_meV_per_magnetic_atom": 6.8}, {"order": "spins opposed in all of the Mo–Mo pairs at 3.91 Å and none at 7.85 Å", "energy_meV_per_magnetic_atom": 7.7}]}, "structure": {"cell": {"a": 3.909, "c": 7.854}, "sites": [["Mg", "1a", 0, 0, 0], ["Mo", "1b", 0, 0, 0.5], ["Pd", "1c", 0.5, 0.5, 0], ["Pd", "1d", 0.5, 0.5, 0.5], ["Pd", "4i", 0, 0.5, 0.2587]], "relaxed_in": "r²SCAN", "starting_structure": "a calculated one from the Alexandria database"}, "ground_state": {"method": "r²SCAN", "program": "dft", "energy_above_hull_meV_per_atom": 5}, "notes_on_the_results": {"notes": ["By their coarse meshes of k-points, the list's energies can be several meV off.", "The crystal lies 5 meV per atom above another structure of this formula, one built by analogy with a form of MgPd₆Sb, in space group P4/mmm too but with its atoms arranged differently.", "The magnetic order is undecided, since the lowest states are too close to rank with confidence. One of them has a net moment of 0.5 μB per formula unit, and the values are for another. Spins are parallel out to 7.82 Å, and opposed in all of the Mo–Mo pairs at 7.85 Å and in none at 8.74 Å. The spins form alternating (001) layers, 7.9 Å apart. DFT often gives a metal weak moments that the real one lacks, so this one's may not be real.", "This is the lowest state found from seven collinear starts. The list's distances and energies, per Mo, are from rougher runs with fewer k-points, on the structure relaxed from parallel spins. With the full k-points, and relaxed only where that promised a gain, this state lies 0.9 meV per Mo below parallel spins. Relaxing this order promised next to no gain, so its structure is the one to which the parallel start relaxed. The list leaves out the state without moments, which lies at +14.6."]}}